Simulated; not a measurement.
{"formula": "Tl2PuSe3", "space_group": "C2/m", "property": "altermagnetism and spin splitting", "method": {"name": "r²SCAN+rVV10", "program": "dft", "known_error": "Its classing of a given order agreed with a second analysis for all 137 antiferromagnets in our tests, so it is as sure as the calculated order and structure."}, "notes": ["The values leave out spin–orbit coupling.", "The remaining notes are on the crystal's structure and ground state.", "A partly filled 5f shell has several states in r²SCAN, and a calculation can end in one that is up to 0.1 eV per atom above the lowest, with another gap and another ranking of the magnetic orders.", "The moments on plutonium are the spins alone, without the orbital moment, which opposes the spin and is usually as large or larger. The real moments on plutonium, and their order, may be quite different, or they may vanish. With five 5f electrons plutonium's real moment is about 1 μB at most, and with six it is zero, so a larger spin here doesn't mean a larger real moment.", "r²SCAN puts the filled 5f levels of plutonium too high and the empty ones too low, so the real gap may be much wider than r²SCAN's.", "r²SCAN+rVV10 can choose the wrong magnetic order, or give one to a crystal that really has none."], "caution": "The crystal's structure or ground state is in some doubt; see the notes after the results.", "values": {"is_altermagnet": false, "largest_spin_moment_within_a_sphere_μB": 4.29}, "structure": {"cell": {"a": 7.564, "b": 12.654, "c": 7.826, "beta": 107.29}, "sites": [["Tl", "2a", 0, 0, 0], ["Tl", "2d", 0, 0.5, 0.5], ["Tl", "4g", 0, 0.3481, 0], ["Pu", "4h", 0, 0.1694, 0.5], ["Se", "4i", 0.1963, 0, 0.7015], ["Se", "8j", 0.2381, 0.1866, 0.2795]], "relaxed_in": "r²SCAN+rVV10", "starting_structure": "a calculated one from the Alexandria database"}, "ground_state": {"method": "r²SCAN+rVV10", "program": "dft", "energy_above_hull_meV_per_atom": 15, "magnetic_order": "antiferromagnetic"}, "notes_on_the_results": {"notes": ["In the calculated order, spins are parallel out to 7.56 Å, and opposed in all of the Pu–Pu pairs at 7.83 Å and in all at 7.88 Å. The real crystal's pattern can be another.", "It isn't an altermagnet, since a translation takes one spin's atoms to the other's, which makes the two spins' bands the same at every k-point. None of the orders that were searched is one.", "The remaining notes are on the crystal's structure and ground state.", "The ground state's band edges weren't searched for again with spin–orbit coupling, so its gap with that may be too wide."]}}